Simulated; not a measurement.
{"formula": "C6H8CuIN2", "space_group": "P2_1/c", "property": "band gap under pressure", "method": {"name": "r²SCAN+rVV10, from cells of slightly less and more volume with the shape and atoms relaxed, at 0 K", "program": "dft", "known_error": "In our tests of r²SCAN on nine mostly stiff crystals without moments, the gap's dE/d ln V was on average 1.0 eV from the measured one and its dE/dP 7 meV per GPa, though a soft crystal's error per GPa can be many times that."}, "notes": ["Its molecules, chains or layers are only weakly bound to one another, so the modulus, and any slope per GPa, is rough.", "The slopes leave out spin–orbit coupling, which can change them.", "The remaining notes are on the crystal's structure and ground state.", "Another structure of this formula may hold other molecules, as an isomer does, and then isn't a form of the same compound.", "r²SCAN binds monovalent Cu in halides too weakly against divalent Cu and the metal, by 0.3 to 0.5 eV for each Cu atom in our tests against measurement. So it makes the real CuCl, CuBr and CuI unstable, and halides with less Cu too stable.", "r²SCAN+rVV10 puts Cu's and Ag's filled d levels too high, so such a compound's gap is typically 0.6 to 1.1 eV too narrow, and can close."], "caution": "Some of these results are doubtful; see the notes after them.", "values": {"gap_slope_with_pressure_meV_per_GPa": -129, "gap_slope_with_log_volume_eV": 1.52, "least_direct_gap_slope_with_log_volume_eV": 0.93, "hydrostatic_bulk_modulus_GPa": 11.8}, "structure": {"cell": {"a": 4.001, "b": 26.951, "c": 7.487, "beta": 95.84}, "sites": [["N", "4e", 0.215, 0.0878, 0.3027], ["N", "4e", 0.2532, 0.1811, 0.1473], ["H", "4e", 0.084, 0.1688, 0.7923], ["H", "4e", 0.0915, 0.5681, 0.4259], ["H", "4e", 0.219, 0.622, 0.6788], ["H", "4e", 0.2323, 0.699, -0.0205], ["H", "4e", 0.2859, 0.6841, 0.6097], ["H", "4e", 0.4316, 0.2399, 0.4557], ["H", "4e", 0.2449, 0.7317, 0.1858], ["H", "4e", 0.5251, 0.1158, 0.5167], ["Cu", "4e", 0.2251, 0.0188, 0.405], ["C", "4e", 0.0552, 0.0979, 0.1411], ["C", "4e", 0.0765, 0.1445, 0.0623], ["C", "4e", 0.0974, 0.6551, 0.6195], ["C", "4e", 0.3936, 0.1245, 0.3865], ["C", "4e", 0.4113, 0.1714, 0.3099], ["C", "4e", 0.3968, 0.7126, 0.0941], ["I", "4e", 0.305, 0.0284, 0.7517]], "relaxed_in": "r²SCAN+rVV10", "starting_structure": "a measured one from the Crystallography Open Database"}, "ground_state": {"method": "r²SCAN+rVV10", "program": "dft", "energy_above_hull_meV_per_atom": 181, "band_gap_eV": 0.89, "band_gap_with_spin_orbit_eV": 0.84, "magnetic_order": "none"}, "notes_on_the_results": {"notes": ["With 2% less and more volume (steps of 0.02 in ln V), and the shape and atoms relaxed, the pressure changes by +0.26 and −0.22 GPa, which is a bulk modulus of 11.8 GPa. Each 1% of volume changes a by 0.32%, b by 0.19% and c by 0.51%, and the angles too.", "The r²SCAN+rVV10 gap changes by −31 meV when squeezed and by +30 meV when stretched, so dE/d ln V is 1.52 eV and dE/dP is −128.7 meV per GPa.", "The least direct gap changes by −20 meV when squeezed and by +17 meV when stretched, so its dE/d ln V is 0.93 eV and its dE/dP is −78.5 meV per GPa.", "In this method a strain lowers the structure's energy, so it is mechanically unstable, and these results are for it with its symmetry kept.", "A slope of under 1 eV in the volume is within the method's error, so even its sign is unsure.", "The remaining notes are on the crystal's structure and ground state.", "Its volume ends 7% smaller than in the measured structure from which it began. The calculation leaves out thermal and zero-point expansion.", "Another structure of this formula, a measured one (COD 7040838) in space group P2_1/c too but with its atoms arranged differently, lies 8 meV per atom below the crystal."]}, "run_times": {"this_property": ["r²SCAN+rVV10 relaxation in a fixed cell, 9 runs (72 atoms, 48 k-points): from 38 s (1 step) to 5.0 min (9 steps) on 16 vCPUs (Intel Xeon), summing to 21 min.", "r²SCAN+rVV10 single point with band energies, 3 runs (72 atoms): from 30 s (28 k-points, bands at 36 k-points) to 50 s (32 k-points, bands at 33 k-points) on 16 vCPUs (Intel Xeon), summing to 1.9 min.", "Together these used 6.0 vCPU-hours."]}}